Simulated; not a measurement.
{"material": "amorphous Hf₇₉Si₂₁ oxynitride with 14% N", "family": "amorphous high-κ oxides", "design": {"base": "Hf", "second": "Si", "second_percent": 21, "third": null, "third_percent": 0, "fourth": null, "fourth_percent": 0, "nitrogen": 14}, "nominal_atomic_percent": {"Hf": 27.53, "N": 9.12, "O": 56.03, "Si": 7.32}, "method": "One cell of this glass, which learned potentials quenched from the melt and DFT then relaxed. One cell's values scatter about the glass's. Springs kept the hot anions from pairing. So fast a quench leaves more disorder than a real glass has, and the composition may really crystallise or unmix. VASP then calculated the cells in r²SCAN+rVV10 at one k-point, without spin. A cell counts as relaxed if no force is over 0.15 eV/Å. A learned potential proposes how the ions follow a strain or a field, and directions in which it slides are pinned. That can leave one cell's modulus a fifth too high. The moduli are Voigt's averages, an upper bound. Neighbours are counted within 1.32 times the cation's usual distance to its three nearest anions, and their means are over the cations. The mean bond length averages each kind of bond's median. The formation energy is from the elements' crystals and molecules, whose runs had their own cutoff and k-meshes, with no correction. The electrons' responses are plain r²SCAN's. The spectrum is of independent electrons on a finer mesh, with the empty bands raised by HSE06's shift. Tauc's line is fitted where α is 30,000 to 200,000 per cm, and no gap is given where it ends well below the cells' lowest transitions. The index is at 633 nm, from ε∞ in a finite field, with that spectrum's dispersion.", "check_against_measurements": {"summary": "Against measurements on dense films and bulk glasses of oxides and oxynitrides, this method's mean error, and its root-mean-square error in a change, were: density 1% low and 5% (45 cases); Young's modulus 18% low and 21% (29 cases); index 1% high and 3% (34 cases); dielectric constant κ 3% low and 37% (76 cases); Tauc gap 13% low and 23% (31 cases, and 1 with no value). Over amorphous materials of all sorts, they were 1% high and 2% for 50 bond lengths, and 1% high and 13% for 53 coordination numbers. No formation energy or thermal conductivity was compared.", "properties": {"density": {"bar": "met", "least_change_taken_as_resolved": "12%"}, "Young's modulus": {"bar": "missed, with an error in a change of 21% (23% among films), against a bar of 11% and 64% for predicting no change", "least_change_taken_as_resolved": "26%"}, "refractive index": {"bar": "missed, with an error in a change of 4.1% among films, against a bar of 3.5% and 19% for predicting no change", "least_change_taken_as_resolved": "7%"}, "dielectric constant κ": {"bar": "missed, with an error in a change of 37% (45% among films), against a bar of 15% and 90% for predicting no change", "least_change_taken_as_resolved": "57%"}, "Tauc gap": {"bar": "missed, with an error in a change of 23%, against a bar of 9% and 39% for predicting no change", "least_change_taken_as_resolved": "26%"}, "mean bond length": {"bar": "missed, with an error in a change of 2.7% among films, against a bar of 2% and 22% for predicting no change", "least_change_taken_as_resolved": "4%"}, "mean coordination number": {"bar": "missed, with an error in a change of 13% (15% among films), against a bar of 10% and 69% for predicting no change", "least_change_taken_as_resolved": "17%"}}}, "atoms_in_the_cell": {"Hf": 27, "N": 8, "O": 56, "Si": 7}, "density_g_per_cm3": 8.228, "youngs_modulus_gpa": 145.541, "mean_coordination": 5.765, "mean_bond_length_angstrom": 2.05, "formation_energy_ev_per_atom": -3.276, "static_dielectric_constant": 16.211, "refractive_index": 2.078, "tauc_gap_ev": 4.604, "bulk_modulus_gpa": 132.369, "shear_modulus_gpa": 55.265, "electronic_dielectric_constant": 4.172, "hse06_gap_between_levels_at_gamma_ev": 4.275, "failures": [], "structure_from_the_learned_potential": {"cubic_cell_side_angstrom": 10.694, "positions_angstrom": {"Hf": [[3.569, 4.43, 3.092], [2.64, 5.368, 6.864], [8.69, 6.001, 4.474], [2.816, 10.631, 9.49], [6.631, 6.958, 2.283], [5.358, 4.136, 6.091], [6.31, 9.866, 0.551], [7.508, 1.66, 5.711], [7.539, 6.539, 7.76], [5.477, 5.879, 10.235], [0.321, 2.718, 4.833], [8.414, 2.048, 0.987], [0.876, 0.325, 7.064], [1.672, 2.077, 1.759], [1.098, 10.074, 3.436], [8.765, 9.681, 6.164], [3.863, 0.962, 5.799], [5.176, 2.389, 0.507], [9.142, 7.151, 0.401], [0.21, 4.89, 2.208], [1.79, 5.365, 10.107], [8.544, 9.628, 3.095], [5.938, 7.596, 5.239], [5.7, 9.404, 8.018], [8.203, 0.447, 8.991], [0.212, 8.139, 8.43], [3.591, 7.314, 1.863]], "N": [[6.75, 5.79, 5.83], [1.742, 1.464, 8.374], [1.56, 0.272, 0.549], [7.692, 7.861, 4.006], [6.785, 3.053, 1.616], [0.935, 6.145, 8.246], [1.689, 9.446, 8.323], [7.239, 0.222, 7.258]], "O": [[5.993, 7.289, 8.806], [5.552, 2.035, 5.508], [3.79, 1.838, 9.727], [7.344, 3.201, 7.125], [3.878, 2.759, 7.113], [0.309, 1.372, 3.223], [4.197, 0.066, 7.469], [2.3, 7.114, 6.033], [10.355, 9.662, 1.994], [4.7, 9.759, 9.806], [1.86, 9.826, 5.494], [4.512, 5.342, 7.452], [4.899, 7.25, 3.551], [4.911, 5.619, 1.703], [3.341, 6.569, 10.546], [7.74, 0.317, 1.911], [1.645, 3.566, 3.326], [7.449, 8.321, 6.754], [5.046, 4.015, 10.125], [4.837, 8.398, 6.579], [9.788, 1.532, 6.03], [2.713, 0.817, 3.175], [9.375, 5.955, 6.466], [1.027, 8.055, 3.918], [9.588, 0.5, 10.64], [7.32, 6.181, 0.499], [4.66, 10.389, 4.338], [9.896, 3.224, 1.592], [9.644, 4.173, 8.257], [7.648, 10.6, 4.679], [4.894, 0.303, 1.647], [5.35, 8.079, 1.062], [10.519, 8.722, 10.42], [9.038, 7.152, 9.018], [10.004, 9.918, 4.501], [3.498, 4.642, 5.141], [6.611, 1.066, 10.396], [7.358, 9.45, 9.561], [1.537, 3.833, 0.68], [10.093, 4.534, 4.112], [2.255, 5.909, 2.414], [9.533, 6.458, 2.421], [7.21, 4.929, 8.955], [7.856, 8.512, 1.406], [2.483, 4.103, 8.719], [5.424, 3.922, 3.886], [7.859, 2.875, 4.132], [0.095, 5.962, 0.336], [10.589, 8.307, 6.38], [7.4, 5.222, 3.128], [3.68, 2.815, 1.859], [0.825, 4.271, 6.362], [9.772, 10.186, 7.928], [8.37, 2.507, 9.561], [1.846, 1.644, 5.644], [3.058, 9.182, 2.494]], "Si": [[0.063, 10.185, 0.469], [6.858, 3.673, 3.143], [3.978, 10.513, 2.892], [10.529, 5.158, 7.337], [8.114, 3.679, 8.482], [1.316, 8.23, 5.481], [2.995, 2.575, 8.473]]}}, "structure_relaxed_by_dft": {"cubic_cell_side_angstrom": 10.673, "positions_angstrom": {"Hf": [[3.569, 4.43, 3.075], [2.653, 5.335, 6.85], [8.666, 5.994, 4.475], [2.823, 10.605, 9.46], [6.619, 6.937, 2.283], [5.359, 4.115, 6.056], [6.304, 9.841, 0.556], [7.495, 1.643, 5.699], [7.517, 6.52, 7.743], [5.455, 5.87, 10.21], [0.313, 2.724, 4.815], [8.415, 2.043, 0.988], [0.849, 0.328, 7.037], [1.667, 2.086, 1.752], [1.11, 10.069, 3.436], [8.734, 9.629, 6.143], [3.841, 0.949, 5.796], [5.162, 2.371, 0.497], [9.115, 7.14, 0.4], [0.222, 4.907, 2.209], [1.784, 5.362, 10.093], [8.54, 9.607, 3.091], [5.892, 7.581, 5.229], [5.694, 9.371, 8.014], [8.191, 0.448, 8.971], [0.197, 8.126, 8.41], [3.571, 7.313, 1.854]], "N": [[6.746, 5.777, 5.796], [1.729, 1.461, 8.351], [1.572, 0.263, 0.568], [7.656, 7.856, 4.006], [6.777, 3.055, 1.59], [0.932, 6.124, 8.232], [1.67, 9.44, 8.303], [7.218, 0.201, 7.235]], "O": [[5.977, 7.279, 8.796], [5.538, 2.019, 5.5], [3.777, 1.835, 9.696], [7.321, 3.19, 7.112], [3.846, 2.761, 7.077], [0.301, 1.366, 3.215], [4.183, 0.071, 7.477], [2.317, 7.093, 6.031], [10.346, 9.641, 2.001], [4.696, 9.734, 9.802], [1.881, 9.805, 5.487], [4.529, 5.322, 7.434], [4.859, 7.207, 3.544], [4.891, 5.614, 1.691], [3.334, 6.586, 10.512], [7.729, 0.318, 1.908], [1.642, 3.564, 3.32], [7.398, 8.293, 6.748], [5.019, 4.007, 10.107], [4.799, 8.381, 6.584], [9.754, 1.536, 6.028], [2.724, 0.842, 3.19], [9.351, 5.946, 6.466], [1.048, 8.038, 3.899], [9.576, 0.492, 10.618], [7.298, 6.172, 0.495], [4.666, 10.351, 4.34], [9.904, 3.214, 1.596], [9.623, 4.15, 8.237], [7.645, 10.579, 4.663], [4.889, 0.317, 1.646], [5.335, 8.074, 1.081], [10.502, 8.697, 10.407], [9.018, 7.141, 8.995], [9.999, 9.895, 4.504], [3.494, 4.634, 5.12], [6.609, 1.065, 10.375], [7.348, 9.429, 9.548], [1.544, 3.827, 0.67], [10.077, 4.543, 4.103], [2.233, 5.892, 2.371], [9.5, 6.471, 2.42], [7.185, 4.914, 8.945], [7.843, 8.497, 1.411], [2.483, 4.103, 8.703], [5.413, 3.905, 3.862], [7.849, 2.877, 4.127], [0.084, 5.946, 0.333], [10.579, 8.285, 6.358], [7.39, 5.212, 3.112], [3.675, 2.82, 1.844], [0.823, 4.254, 6.345], [9.737, 10.135, 7.906], [8.356, 2.501, 9.551], [1.827, 1.64, 5.623], [3.054, 9.182, 2.491]], "Si": [[0.074, 10.159, 0.475], [6.851, 3.664, 3.122], [3.98, 10.505, 2.895], [10.512, 5.145, 7.327], [8.091, 3.666, 8.471], [1.336, 8.206, 5.468], [2.979, 2.574, 8.448]]}}, "run_times": ["melt and quench on the learned potential PET-MAD-S 1.6 (with VASP's single points, to correct its pressure), 6 runs (95 to 106 atoms): 6,782 to 10,440 s each on 4 vCPUs (AMD EPYC).", "r²SCAN+rVV10 relaxation in VASP, 6 runs (95 to 106 atoms): 364 to 856 s each on 16 vCPUs (AMD EPYC, Intel Xeon).", "r²SCAN response to a field in VASP, 4 runs (95 to 106 atoms): 790 to 1,840 s each on 16 vCPUs (AMD EPYC, Intel Xeon).", "r²SCAN+rVV10 force constants in VASP, 4 runs (95 to 106 atoms): 493 to 1,066 s each on 16 vCPUs (AMD EPYC, Intel Xeon).", "r²SCAN+rVV10 elastic constants in VASP, with no result: 1,617 s on 16 vCPUs (AMD EPYC).", "HSE06 levels in VASP, 4 runs (95 to 106 atoms): 214 to 292 s each on 16 vCPUs (AMD EPYC, Intel Xeon).", "r²SCAN optical spectrum in VASP, 4 runs (95 to 106 atoms): 428 to 886 s each on 16 vCPUs (AMD EPYC, Intel Xeon).", "r²SCAN+rVV10 elastic constants in VASP, 5 runs (95 to 103 atoms): 1,008 to 1,454 s each on 16 vCPUs (AMD EPYC, Intel Xeon)."]}